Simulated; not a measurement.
{"formula": "C5H4O2", "space_group": "Pna2_1", "property": "band gap", "method": {"name": "HSE06, without phonons or spin–orbit coupling, but for the values that name the coupling", "program": "dft", "known_error": "In our tests on crystals of molecules or rare-gas atoms, HSE06's gap was 2 to 4.6 eV narrower than our G₀W₀'s and 3.8 narrower than one measured band gap, though 0.3 above one edge of absorption."}, "notes": ["HSE06's band edges were sought on its k-mesh, at points where the ground state's bands lie at or near their edges, and where its own levels pointed to a narrower gap. So a place that symmetry doesn't fix is usually taken from those bands, and is only rough.", "Coordinates of k are in the reciprocal axes of the conventional cell."], "caution": "The crystal's structure or ground state is in some doubt; see the notes after the results.", "structure": {"cell": {"a": 19.079, "b": 3.751, "c": 5.834}, "sites": [["C", "4a", 0.0631, 0.1691, 0], ["C", "4a", 0.0838, 0.3462, 0.1918], ["C", "4a", 0.1125, 0.0772, 0.8255], ["C", "4a", 0.1548, 0.4475, 0.2215], ["C", "4a", 0.2004, 0.3724, 0.0516], ["H", "4a", 0.0093, 0.0858, 0.9764], ["H", "4a", 0.0461, 0.4109, 0.3244], ["H", "4a", 0.1714, 0.5867, 0.374], ["H", "4a", 0.2554, 0.4426, 0.0508], ["O", "4a", 0.1026, 0.9033, 0.6523], ["O", "4a", 0.181, 0.1998, 0.8595]], "relaxed_in": "r²SCAN+rVV10", "starting_structure": "a measured one from the Crystallography Open Database"}, "values": {"band_gap_eV": 4.01, "gap_type": "indirect", "valence_top_at": "near k = (0, 0.37, 0)", "conduction_bottom_at": "Γ", "least_direct_gap_eV": 4.12, "least_direct_gap_at": "near k = (0, 0, 0.2)", "band_gap_with_spin_orbit_eV": 4.01}, "ground_state": {"method": "r²SCAN+rVV10", "program": "dft", "energy_above_hull_meV_per_atom": 294, "band_gap_eV": 3.19, "magnetic_order": "none"}, "notes_on_the_results": {"notes": ["Spin–orbit coupling doesn't change the gap in r²SCAN on this structure, and so is taken not to change HSE06's.", "The remaining notes are on the crystal's structure and ground state.", "Its volume ends 5% smaller than in the measured structure from which it began. The calculation leaves out thermal and zero-point expansion.", "Another structure of this formula, one from the Materials Project in space group P-1, whose strongest bonds, judged by their lengths, form chains, lies 71 meV per atom below the crystal."]}, "run_times": {"this_property": ["HSE06 single point with band energies (44 atoms, 18 k-points, bands at 8 k-points): 24 s on 16 vCPUs (AMD EPYC).", "r²SCAN single point (44 atoms, 20 k-points): 12 s on 4 vCPUs (AMD EPYC).", "r²SCAN single point (44 atoms, 120 k-points): 12 s on 16 vCPUs (AMD EPYC).", "r²SCAN single point with band energies, 2 runs (44 atoms, 20 k-points): 8 s (bands at 20 k-points) and 18 s (bands at 51 k-points) on 16 vCPUs (AMD EPYC).", "r²SCAN+SOC single point with band energies (44 atoms, 20 k-points, with a search for the band edges over many further k-points): 95 s on 16 vCPUs (AMD EPYC).", "Together these used 43 vCPU-minutes.", "Of these, the runs added for a study of the band edges with spin–orbit coupling (methods run: r²SCAN, r²SCAN+SOC) used 36 vCPU-minutes.", "A calculation may also rest on runs that weren't added for it."]}}